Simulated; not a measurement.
{"formula": "Sc4RhZn2Al", "space_group": "R-3m", "property": "optical response and colour of a metal", "method": {"name": "r²SCAN", "program": "dft", "known_error": "In our tests on 21 metals, its reflectance near 633 nm missed the measured one by 4 percentage points in the median, but by 19 to 28 in copper, TiN and AuAl₂, and in an earlier test by 38 in VN."}, "notes": ["The spectrum is that of independent particles, without local fields or spin–orbit coupling. The free electrons' damping isn't calculated, but taken as 0.1 eV. The transitions between bands are smeared by 0.1 eV, and their lifetimes, which would smooth peaks and dips, are left out.", "A reflectance is a flat surface's at normal incidence, and the colour is that of its mirror reflection in daylight. They and ε are means over polarisations. The film is free-standing and has that mean ε, and the sunlight is AM1.5G. The sphere is far smaller than the wavelength, and a value for a range is a mean over photon energy.", "The lowest plasmon is taken as the first energy at which ε₁ rises through zero with an ε₂ under 2, or under 5 if that zero is sharp. The strongest peak of energy loss can lie far higher. Over 8 eV ε₁ often grazes zero, so the plasmon can be many eV wide, and another zero could have counted. Its energy hasn't been tested against measurement."], "structure": {"cell": {"a": 4.692, "c": 22.864}, "sites": [["Sc", "6c", 0, 0, 0.1195], ["Sc", "6c", 0, 0, 0.3709], ["Rh", "3a", 0, 0, 0], ["Zn", "6c", 0, 0, 0.2452], ["Al", "3b", 0, 0, 0.5]], "relaxed_in": "r²SCAN", "starting_structure": "a calculated one from the Alexandria database"}, "values": {"unscreened_plasma_energy_of_free_electrons_eV": 3.37, "least_unscreened_plasma_energy_over_polarisations_eV": 3.2, "polarisation_of_plasmon_and_onset": "none, as they are those of the mean ε", "lowest_plasmon_eV": 13.46, "interband_onset_eV": null, "reflectance_percent": {"450 nm": 44, "550 nm": 49, "633 nm": 53, "650 nm": 53}, "permittivity_at_633_nm": {"ε1": -1.3, "ε2": 17}, "interband_ε2": {"0.5 eV": 70, "0.75 eV": 41, "1 eV": 29, "1.25 eV": 20, "1.5 eV": 20, "2 eV": 16, "3 eV": 12, "5 eV": 8.1}, "plasmonic_quality_−ε1/ε2_at_633_nm": 0.08, "colour_CIELAB": {"L*": 76, "a*": 2, "b*": 5, "C*": 6}, "sunlight_absorbed_by_an_opaque_piece_percent": 45, "daylight_through_a_10_nm_film_percent": 30, "width_of_hyperbolic_range_eV": 0.0, "absorption_of_a_small_sphere_in_water_um2_per_um3": {"400 to 700 nm": 18, "700 to 1350 nm": 6.7}, "mean_interband_ε2_from_800_to_2500_nm": 32}, "ground_state": {"method": "r²SCAN", "program": "dft", "energy_above_hull_meV_per_atom": 10, "magnetic_order": "none"}, "notes_on_the_results": {"notes": ["The free electrons' plasma energy is 3.37 eV (3.5 across c and 3.2 along c). The mean ε₁ first rises through zero at 2.43 eV, but with an ε₂ of 13 that is too damped to count as a plasmon. The lowest zero that is sharp, or has little loss, is the plasmon at 13.46 eV.", "The mean ε₂ of the transitions between bands is already over 1 at 0.3 eV, the lowest energy that is looked at, so no onset is given. A clear window, in which it stays under 1 just above the plasmon, is looked for only where the plasmon lies under 5 eV.", "At 633 nm, depending on the polarisation, it reflects 52% across c and 55% along c, a contrast of 3 points.", "The absorption of a small sphere of it in water has no strong, clear peak between 0.5 and 5 eV, but rises to 65 μm² per μm³ by 5 eV. The sphere's plasmon needs ε₁ near −3.5 and a small ε₂.", "From 3.24 eV to 3.67 eV, ε₁ is negative for one polarisation and positive for another, and that is the widest of several such stretches. But to count as hyperbolic it has to be larger in size than ε₂ in both, and no such range is 0.05 eV wide. Within that stretch it comes nearest at 3.36 eV, where ε is −0.59 + 12i across c and 0.61 + 12i along c."]}, "run_times": {"this_property": ["r²SCAN single point with independent-particle optics (8 atoms, 500 k-points, 113 bands, k·p interpolation between the k-points): 73 s on 4 vCPUs (AMD EPYC)."]}}